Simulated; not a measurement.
{"formula": "CaScGa2Al2", "space_group": "P-3m1", "property": "relaxed structure and formation energy", "method": {"name": "r²SCAN", "program": "dft", "known_error": "On alloys and other crystals with few anions or none in our tests, it missed measured formation enthalpies by 0.05 eV per atom and volumes by 1.5% on average. Its competing phases and elements may have used any of our builds. Put on one zero, their energies agreed within 0.13 meV per atom in nine of ten, but about one magnetic run in fifty ended in another state."}, "notes": ["The hull is built from a list of measured and predicted phases of these elements, in the same method. Most of those were relaxed by a learned potential and then loosely by DFT, which in a few left the potential's cell as it was.", "In our tests the cohesive energies of 22 transition metals missed by 0.4 eV per atom on average, and a compound carries its elements' errors in proportion.", "The states at the Fermi level are averaged over about 0.1 eV.", "Our list of phases has no other structure of this formula, so none was compared."], "values": {"formation_energy_eV_per_atom": -0.476, "energy_above_hull_meV_per_atom": 90, "cohesive_energy_eV_per_atom": 3.64, "band_gap_eV": 0.0, "states_at_fermi_level_per_eV_per_atom": 0.49, "unenhanced_sommerfeld_coefficient_mJ_per_K2_per_mol_of_atoms": 1.17, "density_g_per_cm3": 3.84, "volume_Å3_per_atom": 20.06, "magnetic_order": "none", "list_of_orders": [{"order": "parallel spins", "energy_meV_per_magnetic_atom": -2.0}, {"order": "no moments", "energy_meV_per_magnetic_atom": 0}], "dimensions_of_bonding": 3, "is_polar": false, "nearest_neighbours_Å": {"Ga–Al": 2.52, "Sc–Al": 2.97, "Ca–Ga": 3.21}, "neighbours": {"Ca": "6 Ga at 3.21 Å, 6 Al at 3.27 Å and 2 Sc at 3.64 Å", "Sc": "6 Al at 2.97 Å, 6 Ga at 3.01 Å and 2 Ca at 3.64 Å", "Ga": "4 Al (3 at 2.52 and 1 at 3.21 Å), 3 Sc at 3.01 Å and 3 Ca at 3.21 Å", "Al": "4 Ga (3 at 2.52 and 1 at 3.21 Å), 3 Sc at 2.97 Å and 3 Ca at 3.27 Å"}, "lowest_mixture_of_other_formulas": [{"formula": "ScAl2", "space_group": "Fd-3m", "share_of_atoms": 0.5, "formation_energy_eV_per_atom": -0.53, "structure_is_from": "the Materials Project"}, {"formula": "CaGa2", "space_group": "P6_3/mmc", "share_of_atoms": 0.5, "formation_energy_eV_per_atom": -0.601, "structure_is_from": "the Materials Project"}], "energy_above_that_mixture_meV_per_atom": 90}, "structure": {"cell": {"a": 4.37, "c": 7.278}, "sites": [["Ca", "1a", 0, 0, 0], ["Sc", "1b", 0, 0, 0.5], ["Ga", "2d", "1/3", "2/3", 0.2735], ["Al", "2d", "1/3", "2/3", 0.7148]], "relaxed_in": "r²SCAN", "before_relaxation": {"source": "a calculated one from the Alexandria database", "space_group": "P-3m1", "cell": {"a": 4.422, "c": 7.138}, "sites": [["Ca", "1a", 0, 0, 0], ["Sc", "1b", 0, 0, 0.5], ["Ga", "2d", "1/3", "2/3", 0.2705], ["Al", "2d", "1/3", "2/3", 0.7171]]}}, "notes_on_the_results": {"notes": ["DFT reaches this structure both by itself and after a learned potential has taken the relaxation's first steps. No distortion of lower symmetry was looked for, except any that an order of spins or orbitals brings, so the crystal may be unstable against one.", "The formation energy is relative to fcc Ca, hcp Sc (ferromagnetic in r²SCAN, unlike the real metal; the moments lower that metal by about 40 meV per Sc atom), α-Ga and fcc Al.", "This is the lowest state found from five collinear starts. The list's distances and energies, per Sc, are from rougher runs with fewer k-points, on the structure relaxed from parallel spins. With the two compared states relaxed and with the full k-points, none of them keeps its moments."]}, "run_times": {"relaxation_and_ground_state": ["The learned potential PET-MAD, first guess at the structure, which DFT may not use (6 atoms): 20 s on 4 vCPUs (AMD EPYC).", "r²SCAN single point, 11 runs: from 11 s (6 atoms, 320 k-points, light settings) to 45 s (12 atoms, 192 k-points, spin-polarised, light settings) on 4 vCPUs (Intel Xeon), summing to 4.6 min.", "r²SCAN single point, 2 runs (12 atoms, spin-polarised, light settings): 7 s (160 k-points) and 20 s (256 k-points) on 16 vCPUs.", "r²SCAN relaxation, 2 runs (6 atoms): 17 s (144 k-points, 4 steps) and 32 s (375 k-points, 7 steps) on 4 vCPUs (Intel Xeon).", "r²SCAN relaxation (6 atoms, 972 k-points, 5 steps): 13 s on 16 vCPUs (Intel Xeon).", "r²SCAN single point with band energies (6 atoms, 450 k-points, bands at 237 k-points): 22 s on 4 vCPUs (Intel Xeon).", "Together these used 35 vCPU-minutes."]}}